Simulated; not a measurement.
{"formula": "K4ScPu3O8", "space_group": "R-3m", "property": "effective masses", "method": {"name": "r²SCAN without spin–orbit coupling or phonons, as the bare bands' conductivity masses, averaged over each edge's carriers at 300 K", "program": "The DFT code and BoltzTraP2 26.3.1"}, "notes": ["A carrier's mass is the harmonic mean over directions.", "The distance to the next band is the least at one k-point, among the states within 0.1 eV of the edge.", "A density-of-states mass is that of one band with both spins which would hold as many carriers.", "The moments are held in their order, which a real crystal may have lost at 300 K. Another order, even of nearly the same energy, can halve or double a heavy mass.", "The calculated cell is nearly 4 copies of a smaller one. That folds the bands, so the next band can be the same one, brought from another wavevector.", "In reality an actinide's 5f bands are much changed by spin–orbit coupling and by correlation, which are left out, so the figures for any edge that is made of them are only a rough guide.", "The remaining notes are on the crystal's structure and ground state.", "A partly filled 5f shell has several states in r²SCAN, and a calculation can end in one that is up to 0.1 eV per atom above the lowest, with another gap and another ranking of the magnetic orders.", "r²SCAN puts the filled 5f levels of plutonium too high and the empty ones too low, so the real gap may be much wider than r²SCAN's, as it was by 1.5 to 2 eV in our tests of three dioxides.", "The ground state's two gaps alone don't show whether spin–orbit coupling has inverted the bands.", "With spin–orbit coupling a gap in r²SCAN is usually too narrow, unless the bands are inverted, so it needn't be nearer the real one than the gap without.", "r²SCAN can choose the wrong magnetic order, or give one to a crystal that really has none."], "caution": "Some of these results are doubtful; see the notes after them.", "values": {"electron_mass_mₑ": 1.1, "electron_masses_by_direction_mₑ": {"in the ab plane": 0.92, "along c": 1.5}, "electron_density_of_states_mass_mₑ": 0.54, "effective_density_of_conduction_states_at_300_K_per_cm3": 1e+19, "distance_to_the_next_conduction_band_of_its_spin_eV": 0.05, "distance_to_the_conduction_bottom_of_the_other_spin_eV": 0.49, "hole_mass_mₑ": 20, "hole_masses_by_direction_mₑ": {"in the ab plane": 20, "along c": 18}, "hole_density_of_states_mass_mₑ": 8.9, "effective_density_of_valence_states_at_300_K_per_cm3": 6.7e+20, "distance_to_the_next_valence_band_of_its_spin_eV": 0.0, "distance_to_the_valence_top_of_the_other_spin_eV": "over 3"}, "structure": {"cell": {"a": 6.992, "c": 18.566}, "sites": [["K", "3a", 0, 0, 0], ["K", "9e", 0.5, 0, 0], ["Sc", "3b", 0, 0, 0.5], ["Pu", "9d", 0.5, 0, 0.5], ["O", "6c", 0, 0, 0.2327], ["O", "18h", 0.1563, 0.8437, 0.5611]], "relaxed_in": "r²SCAN", "starting_structure": "a calculated one from the Alexandria database"}, "ground_state": {"method": "r²SCAN", "program": "dft", "energy_above_hull_meV_per_atom": 22, "magnetic_order": "ferromagnetic", "kind_of_order_is_decided_in_this_method": false}, "notes_on_the_results": {"notes": ["Spin–orbit coupling, which is left out, takes much of r²SCAN's gap, so the real masses may be far from these, and even several times lighter.", "Holes: 20.5 mₑ in the ab plane and 18.5 along c, with a harmonic mean of 19.8. Their density-of-states mass, that of one band with both spins which would hold as many carriers as all their valleys do, is 8.91 mₑ. Two bands of one spin meet at the edge, to within 5 meV. The other spin's edge lies about 3.46 eV lower.", "The gap of these bands, 0.53 eV, is well under HSE06's, 1.89, so their edges may be other states than the real ones, or have other shapes.", "The remaining notes are on the crystal's structure and ground state.", "The ground state's moments on plutonium are the spins alone, without the orbital moments that spin–orbit coupling brings. The real moments on plutonium, and their order, may be quite different, or they may vanish.", "The magnetic order is undecided, since the lowest states are too close to rank with confidence.", "The gap depends on the order: in r²SCAN and on the same k-points, another state, with opposed spins and no net moment, has a gap that is 0.20 eV wider."], "on_the_method": {"known_error": "We have no test on magnets or on bands as narrow as its holes', whose masses depend strongly on the functional, and whose real carriers often hop as small polarons."}}, "run_times": {"this_property": ["r²SCAN single point with band energies, 5 runs (16 atoms, 162 k-points, spin-polarised): from 18 s (bands at 32 k-points) to 1.7 min (bands at 320 k-points) on 16 vCPUs (Intel Xeon), summing to 5.0 min.", "BoltzTraP2, band interpolation and Boltzmann transport (16 atoms, 11 bands, 206 irreducible k-points): 5 s on 4 vCPUs (AMD EPYC).", "Together these used 80 vCPU-minutes."]}}